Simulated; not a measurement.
{"formula": "V4AuGaN2", "space_group": "P-6m2", "property": "relaxed structure and formation energy", "method": {"name": "r²SCAN", "program": "dft", "known_error": "On magnetic metals in our tests, it missed measured formation enthalpies by 0.08 eV per atom and volumes by 2% on average. Its competing phases and elements may have used any of our builds. Put on one zero, their energies agreed within 0.13 meV per atom in nine of ten, but about one magnetic run in fifty ended in another state."}, "notes": ["A learned potential took the relaxation's first steps, and DFT finished it. No distortion of lower symmetry was looked for, except any that an order of spins or orbitals brings, so the crystal may be unstable against one.", "The values with spin–orbit coupling rest on a further run, with no atom moved and the spins started along c. All the others leave it out.", "The hull is built from a list of measured and predicted phases of these elements, in the same method. Most of those were relaxed by a learned potential and then loosely by DFT, which in a few left the potential's cell as it was.", "In our tests the cohesive energies of 22 transition metals missed by 0.4 eV per atom on average, and a compound carries its elements' errors in proportion.", "The states at the Fermi level are averaged over about 0.1 eV.", "A label such as V1 counts that element's sites, in the structure's order.", "The formation energy is relative to bcc V, fcc Au, α-Ga and N₂ molecules.", "Our list of phases has no other structure of this formula, so none was compared.", "r²SCAN can give a metal moments that are too large, or that the real one lacks, and can choose the wrong order."], "caution": "Some of these results are doubtful; see the notes after them.", "values": {"formation_energy_eV_per_atom": -0.801, "energy_above_hull_meV_per_atom": 74, "cohesive_energy_eV_per_atom": 5.12, "band_gap_eV": 0.0, "states_at_fermi_level_per_eV_per_atom": 0.5, "unenhanced_sommerfeld_coefficient_mJ_per_K2_per_mol_of_atoms": 1.19, "density_g_per_cm3": 8.58, "volume_Å3_per_atom": 12.05, "magnetic_order": "ferrimagnetic", "kind_of_order_is_decided_in_this_method": false, "net_moment_μB_per_formula_unit": 0.27, "formation_energy_with_spin_orbit_eV_per_atom": -0.808, "band_gap_with_spin_orbit_eV": 0.0, "states_at_fermi_level_with_spin_orbit_per_eV_per_atom": 0.51, "dimensions_of_bonding": 3, "is_polar": false, "nearest_neighbours_Å": {"V–N": 1.99, "V–Ga": 2.7, "V–Au": 2.81}, "neighbours": {"V1": "3 N at 2.00 Å, 9 V (3 at 2.69 and 6 at 2.95 Å) and 3 Ga at 2.70 Å", "V2": "3 N at 1.99 Å, 9 V (3 at 2.69 and 6 at 2.95 Å) and 3 Au at 2.81 Å", "Au": "6 V at 2.81 Å and 6 Au at 2.95 Å [anticuboctahedron]", "Ga": "6 V at 2.70 Å and 6 Ga at 2.95 Å [anticuboctahedron]", "N": "6 V (3 at 1.99 and 3 at 2.00 Å) [NV₆ octahedron, angles 85 to 96°]"}, "lowest_mixture_of_other_formulas": [{"formula": "V2N", "space_group": "P-31m", "share_of_atoms": 0.75, "formation_energy_eV_per_atom": -1.094, "structure_is_from": "the Materials Project"}, {"formula": "AuGa", "space_group": "Pnma", "share_of_atoms": 0.25, "formation_energy_eV_per_atom": -0.219, "structure_is_from": "the Materials Project"}], "energy_above_that_mixture_meV_per_atom": 74}, "structure": {"cell": {"a": 2.946, "c": 12.829}, "sites": [["V", "2g", 0, 0, 0.3363], ["V", "2h", "1/3", "2/3", 0.1741], ["Au", "1a", 0, 0, 0], ["Ga", "1d", "1/3", "2/3", 0.5], ["N", "2i", "2/3", "1/3", 0.2539]], "relaxed_in": "r²SCAN", "before_relaxation": {"source": "a calculated one from the Open Quantum Materials Database", "space_group": "P-6m2", "cell": {"a": 2.947, "c": 12.857}, "sites": [["V", "2g", 0, 0, 0.3366], ["V", "2h", "1/3", "2/3", 0.1755], ["Au", "1a", 0, 0, 0], ["Ga", "1d", "1/3", "2/3", 0.5], ["N", "2i", "2/3", "1/3", 0.2542]]}}, "notes_on_the_results": {"notes": ["Another order lies about as low in the rougher runs, and the net moment is small, so the kind of order isn't decided.", "Through its 3 N, each V shares edges with 3 V, and corners with 9 V (V–N–V 95 to 179°). That count leaves out Au and Ga."]}, "run_times": {"relaxation_and_ground_state": ["The learned potential PET-OMat, first guess at the structure, which DFT may not use (8 atoms): 11 s on 4 vCPUs (AMD EPYC).", "r²SCAN single point, 3 runs (8 atoms, spin-polarised): from 34 s (128 k-points) to 76 s (507 k-points, light settings) on 4 vCPUs, summing to 2.7 min.", "r²SCAN single point, 3 runs (16 atoms, spin-polarised, light settings): from 84 s (294 k-points) to 2.4 min (392 k-points) on 16 vCPUs (AMD EPYC), summing to 5.2 min.", "r²SCAN relaxation (8 atoms, 507 k-points, 5 steps): 17 s on 4 vCPUs (AMD EPYC).", "r²SCAN relaxation, 4 runs (spin-polarised): from 9 s (8 atoms, 507 k-points, 2 steps) to 35 s (16 atoms, 578 k-points, 5 steps) on 16 vCPUs (AMD EPYC), summing to 83 s.", "r²SCAN single point, 16 runs: from 10 s (8 atoms, 676 k-points, light settings) to 55 s (16 atoms, 338 k-points, spin-polarised, light settings) on 4 vCPUs, summing to 6.8 min.", "r²SCAN single point, 6 runs (16 atoms, spin-polarised): from 18 s (578 k-points) to 52 s (392 k-points, light settings) on 16 vCPUs (AMD EPYC), summing to 3.9 min.", "r²SCAN single point with band energies (8 atoms, 1,156 k-points, bands at 174 k-points, spin-polarised): 20 s on 16 vCPUs (AMD EPYC).", "r²SCAN single point with density of states (8 atoms, 300 k-points, 2,400-point k-mesh for the density of states, spin-polarised): 14 s on 16 vCPUs (AMD EPYC).", "r²SCAN+SOC single point with density of states (8 atoms, 300 k-points, 2,400-point k-mesh for the density of states): 24 s on 16 vCPUs (AMD EPYC).", "Together these used 3.7 vCPU-hours."]}}